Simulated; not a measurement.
{"formula": "BaSr2MgCl8", "space_group": "P2/m", "property": "electric field gradients and quadrupole couplings", "method": {"name": "r²SCAN+rVV10", "program": "dft", "known_error": "In our tests on 74 crystals, 83 quadrupole couplings of various elements lay typically 10% from the measured ones, and within 25% four times in five, though small ones can be far off."}, "notes": ["The gradients are for atoms at rest. Vzz is the tensor's principal value of largest size. A coupling is the size of eQVzz/h, for the isotope's tabulated quadrupole moment Q (Stone, IAEA, INDC(NDS)-0833, 2021). A site's number counts its element's sites in the structure's order.", "The remaining notes are on the crystal's structure and ground state.", "The gap of a halide in r²SCAN+rVV10 is typically 25 to 35% too narrow, by our tests."], "caution": "Some of these results are doubtful; see the notes after them.", "structure": {"cell": {"a": 6.432, "b": 8.731, "c": 6.387, "beta": 89.99}, "sites": [["Ba", "1a", 0, 0, 0], ["Sr", "2l", 0.5, 0.2663, 0.5], ["Mg", "1b", 0, 0.5, 0], ["Cl", "2m", 0.257, 0, 0.6081], ["Cl", "2n", 0.2321, 0.5, 0.6733], ["Cl", "4o", 0.2309, 0.2901, 0.1405]], "relaxed_in": "r²SCAN+rVV10", "starting_structure": "a calculated one from the Alexandria database"}, "values": {"sites": {"Ba": {"Vzz_1e21_V_per_m2": 10.7, "asymmetry": 0.4, "isotope": "137Ba", "quadrupole_coupling_size_MHz": 61.1, "highest_NQR_line_MHz": 31.4}, "Sr": {"Vzz_1e21_V_per_m2": 2.88, "asymmetry": 0.1, "isotope": "87Sr", "quadrupole_coupling_size_MHz": 21.2, "highest_NQR_line_MHz": 3.53}, "Mg": {"Vzz_1e21_V_per_m2": 0.38, "asymmetry": 0.14, "isotope": "25Mg", "quadrupole_coupling_size_MHz": 1.84, "highest_NQR_line_MHz": 0.549}, "Cl1": {"Vzz_1e21_V_per_m2": -2.04, "asymmetry": 0.54, "Vzz_axis": "at 63° to its shortest bond (to Sr)", "isotope": "35Cl", "quadrupole_coupling_size_MHz": 4.03, "highest_NQR_line_MHz": 2.11}, "Cl2": {"Vzz_1e21_V_per_m2": 6.41, "asymmetry": 0.83, "Vzz_axis": "towards a neighbouring Mg", "isotope": "35Cl", "quadrupole_coupling_size_MHz": 12.7, "highest_NQR_line_MHz": 7.02}, "Cl3": {"Vzz_1e21_V_per_m2": 5.11, "asymmetry": 0.81, "Vzz_axis": "towards a neighbouring Mg", "isotope": "35Cl", "quadrupole_coupling_size_MHz": 10.1, "highest_NQR_line_MHz": 5.57}}}, "ground_state": {"method": "r²SCAN+rVV10", "program": "dft", "energy_above_hull_meV_per_atom": 102, "magnetic_order": "none"}, "notes_on_the_results": {"notes": ["By Löwdin's projections, Cl1's p orbital along the axis of Vzz holds 1.86 electrons, and the two across it 1.82 each on average; Cl2's p orbital along the axis of Vzz holds 1.83 electrons, and the two across it 1.88 each on average; Cl3's p orbital along the axis of Vzz holds 1.85 electrons, and the two across it 1.88 each on average. These counts move charge from anions to cations, so they compare only between sites with like neighbours, and to about 0.03 electron. In our tests an imbalance of under 0.2 electron followed the gradient poorly.", "Where the asymmetry is near 1, Vzz's sign and axis say little."]}, "run_times": {"this_property": ["r²SCAN+rVV10 single point with electric field gradients (12 atoms, 96 k-points): 4 s on 16 vCPUs (AMD EPYC).", "r²SCAN+rVV10 single point (12 atoms, 96 k-points): 16 s on 16 vCPUs (Intel Xeon).", "Together these used 5.3 vCPU-minutes."]}}